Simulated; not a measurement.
{"formula": "Ba2EuSbO6", "space_group": "Fm-3m", "property": "the electronic and static permittivities, Born charges and optical vibrations at Γ", "method": {"name": "the dielectric response, starting from the crystal as relaxed in r²SCAN", "program": "our DFT code", "run_in": "r²SCAN, with HSE06's ε∞", "as_run": ["Our DFT code calculated the vibrations at Γ and the Born charges in r²SCAN, from the forces and the Berry phases with atoms moved, for the relaxed crystal, in its magnetic order and averaged over that order's domains. Perturbation theory here doesn't take that functional with spin, so the electronic permittivity is HSE06's, on the same structure. In our tests HSE06's electronic permittivity was 5% below the measured one in MnO, but about two fifths above it in EuS."], "by_quantity": ["birefringence: HSE06, on the structure from r²SCAN, of the electrons alone, at long wavelengths; in size", "electronic permittivity: HSE06, on the structure from r²SCAN", "refractive index: HSE06, on the structure from r²SCAN, of the electrons alone, at long wavelengths"], "in_general": "Perturbation theory gives the electronic permittivity and, except in most magnets, the Born charges. Where it can't take the ground state's functional, another stands in. Harmonic vibrations give the ions' part. Against measurements, r²SCAN's electronic permittivity was typically 5% off (HSE06's 2%), at worst 31% high or 66% low, and the top frequency 3%. Across 120 crystals, r²SCAN's static permittivity was typically 4% off below 20, and 21% above. Our DFT code gives the electrons' response and force constants. A repeat uses VASP. Our own scripts take slopes where runs give only forces or Berry phases, impose symmetry and sum rules, find the modes, and apply Gonze and Lee's formulas."}, "caution": "Some of these results are doubtful; see the notes after them.", "structure": {"cell": {"a": 8.514}, "sites": [["Ba", "8c", 0.25, 0.25, 0.25], ["Eu", "4a", 0, 0, 0], ["Sb", "4b", 0.5, 0.5, 0.5], ["O", "24e", 0.2663, 0, 0]], "relaxed_in": "r²SCAN", "starting_structure": "a measured one from the Crystallography Open Database"}, "values": {"electronic_permittivity": "3.88 (in HSE06, on the structure from r²SCAN)", "static_permittivity": null, "refractive_index": "1.97 (in HSE06, on the structure from r²SCAN)", "birefringence": "0 (in HSE06, on the structure from r²SCAN)", "lowest_optical_vibration_at_Γ_in_cm⁻¹": "-70 (in r²SCAN)", "highest_vibration_at_Γ_without_the_longitudinal_shift_in_cm⁻¹": "747 (in r²SCAN)", "highest_vibration_at_Γ_with_the_longitudinal_shift_in_cm⁻¹": 747}, "notes_on_the_results": {"notes": ["Our DFT code calculated the vibrations at Γ and the Born charges in r²SCAN, from the forces and the Berry phases with atoms moved, for the relaxed crystal, in its magnetic order and averaged over that order's domains. Perturbation theory here doesn't take that functional with spin, so the electronic permittivity is HSE06's, on the same structure. In our tests HSE06's electronic permittivity was 5% below the measured one in MnO, but about two fifths above it in EuS.", "Electronic permittivity ε∞, with the ions held: 3.88. Well below the gap and above the vibrations, the mean gives a refractive index of 1.970.", "Born charges in e, as means over directions: Ba +2.72, Eu +4.19, Sb +5.23, O −2.48 (principal values −3.52, −1.95 and −1.95).", "The static permittivity is too unsure to count as a result. A vibration at Γ is imaginary, at 70i cm⁻¹, so in r²SCAN the crystal would distort, unless zero-point motion or heat holds it. The ions' response holds only at a minimum. Moving the atoms along the vibration at 70i cm⁻¹ would lower the space group to I4/m, R-3 or C2/m, or further, depending on how its components are combined. As calculated, the static permittivity would be 25.5.", "Optical vibrations at Γ, without the longitudinal shift, in cm⁻¹: 70i (×3), 93 (×3), 96* (×3), 187* (×3), 221 (×3), 316* (×3), 361 (×3), 515 (×2), 607* (×3), 747. Those marked * are infrared-active. The lowest one's kinetic energy is 100% O, and the highest one's 100% O. With the field that a long polar wave brings, the polar vibrations reach 716 cm⁻¹ at most, so the highest frequency is still the 747 of one that isn't polar.", "For comparison, the crystal was relaxed again and calculated wholly in PBEsol, with a U of 8.8 eV on Eu. Its volume there is 1.0% smaller. That gives a mean electronic permittivity of 4.42 and no firm static one, with the lowest vibration at 98i cm⁻¹."], "on_the_method": {"caveats": ["The static permittivity is too unsure to count as a result. A vibration at Γ is imaginary, at 70i cm⁻¹, so in r²SCAN the crystal would distort, unless zero-point motion or heat holds it."]}}, "run_times": {"this_calculation": ["Our DFT code, r²SCAN finite-difference Γ-point phonons with their ground state (10 atoms, 6×6×6 k-mesh, spin-polarised): 2.0 min on 16 vCPUs (AMD EPYC).", "Our DFT code, r²SCAN single point with Berry-phase polarisation (10 atoms, 6×6×6 k-mesh, spin-polarised): 31 s on 4 vCPUs (AMD EPYC).", "Our DFT code, r²SCAN single point with Berry-phase polarisation, 8 runs (10 atoms, 6×6×6 k-mesh, spin-polarised): 34 s to 2.0 min each on 16 vCPUs (AMD EPYC), summing to 8.5 min.", "Our DFT code, r²SCAN single point with Berry-phase polarisation, with its SCF unconverged (10 atoms, 6×6×6 k-mesh, spin-polarised): 71 s on 16 vCPUs (AMD EPYC).", "Our DFT code, HSE06 single point (10 atoms, 4×4×4 k-mesh, spin-polarised): 19 s on 16 vCPUs (AMD EPYC).", "Our DFT code, HSE06 DFPT permittivity and Born charges with their ground state (10 atoms, 4×4×4 k-mesh, spin-polarised): 2.3 min on 32 vCPUs (AMD EPYC).", "Our DFT code, PBEsol+U single point, 4 runs (10 atoms, spin-polarised): from 4 s (50 k-points, light settings) to 7 s (4×4×4 k-mesh) on 4 vCPUs (AMD EPYC), summing to 20 s.", "Our DFT code, PBEsol+U search for the lowest filling of the orbitals, 2 runs (10 atoms, 16 k-points, spin-polarised, light settings): 2 to 10 s each on 4 vCPUs (AMD EPYC).", "Our DFT code, PBEsol+U relaxation (10 atoms, 4×4×4 k-mesh, spin-polarised, 6 steps): 11 s on 4 vCPUs (AMD EPYC).", "Our DFT code, PBEsol+U relaxation (10 atoms, 7×7×7 k-mesh, spin-polarised, 2 steps): 7 s on 16 vCPUs (AMD EPYC).", "Our DFT code, PBEsol+U single point with band energies, 2 runs (10 atoms, 7×7×7 k-mesh, spin-polarised): 10 s (bands at 20 k-points) and 13 s (bands at 61 k-points) on 4 vCPUs (AMD EPYC).", "Our DFT code, PBEsol+U DFPT Γ-point phonons, permittivity and Born charges with their ground state (10 atoms, 4×4×4 k-mesh, 4×4×4 k-mesh for the field's response in a reduced basis, spin-polarised): 1.7 min on 16 vCPUs (AMD EPYC).", "Together these used 5.0 vCPU-hours."]}}